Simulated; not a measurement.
{"property": "XPS core-level shifts at a defect", "host": "monoclinic ZrO₂", "formula": "ZrO2", "space_group": "P2_1/c", "defect": "Al on a site of Zr next to Ca on a site of Zr", "symbol": "Al_Zr–Ca_Zr(-3)", "charge": -3, "series": ["Core-level shifts of Ca in monoclinic ZrO₂", "Core-level shifts of Al in monoclinic ZrO₂", "Core-level shifts of the host's atoms around a guest on a site of Zr next to Ca on a site of Zr in monoclinic ZrO₂"], "method": "Every value is calculated by DFT, and not measured, in the plane-wave PAW program VASP 6.6.1. The cell has 144 sites, on a lattice from r²SCAN in our DFT code, with one mean-value k-point, a cutoff of 410 eV and the PAW files Al_GW, Ca_sv, O and Zr_sv. The start is the lowest state of this charge in an earlier search of many sites, shapes and spins, in r²SCAN and HSE06. Its relaxation is in the meta-GGA r²SCAN, as a closed shell. That state's bonds, charges and core levels are used to choose at most three atoms, within 5.5 Å of the defect. On that structure, r²SCAN, the screened hybrid HSE06 and the GGA PBEsol give each one's binding energy as the difference of two total energies (ΔSCF), without and with a whole core hole. Its electron leaves the cell, the valence electrons relax, and the atoms and the other core electrons are held. The hole has no spin, and there is no spin–orbit coupling. Such an energy holds a constant of the PAW file, so only its shift is given, from a reference in the same supercell. Our own code aligns each cell with the perfect one by its far atoms' core levels, and takes out the potential of a charged defect's images, as Kumagai and Oba's point charges (Phys. Rev. B 89, 195205) in the crystal's calculated static permittivity. Bader charges are from critic2, with the smooth valence density summed in the whole density's basins, so they can differ from all-electron ones. The warm-ups start from neutral atoms' density, which in a charged cell draws a harmless warning from VASP's mixer (BRMIX).", "definitions": "A positive shift is to a higher binding energy. It's that between two peaks of one sample, with one Fermi level, in the limit of few defects. A defect that moves the Fermi level also moves all the peaks together, which isn't counted. A charged defect's own potential is counted, with no screening by free carriers or by a nearby defect of the other sign. The initial-state part is from the Kohn–Sham core level in the ground state, and the screening part is the rest, which is negative where the electrons screen the hole better than at the reference. The final state is the one that an SCF with a closed shell reached, and there are no satellites, widths or intensities. Few atoms lie beside a dilute defect, so a shift doesn't show that its peak could be seen. A small v is a vacancy.", "lab_check": "This method missed its lab check, whose mark was a mean miss of 25%. On 36 shifts of a host's atom with one or two known bonds changed, r²SCAN's mean miss was 0.63 eV, or 56% of the measured shifts' mean size (59% in HSE06 and 52% in PBEsol). Of the 34 that were measured at 0.3 eV or more, it gave 33 the right sign and 1 almost no shift, but it gave the smaller shift of Si–H in silicon the wrong sign. All are lines of O, C, Si, Ge or As, so no metal's line was checked, and none was measured at a lone defect in a bulk crystal. They are of the same bond at a surface, at an interface or in a film, where its strain, screening and charge differ. Our shift was too large in 13 of the 14 where our defect was charged (mostly O–H), and too small in 15 of the 22 where it was neutral. On 6 shifts between two forms of a guest, mostly in heavily doped or implanted samples, r²SCAN's mean miss was 2.55 eV (89%), with every sign right. Most of that miss is from two shifts in SiO₂ between forms of opposite charge, which it made about 2.5 times too large.", "known_error": "In our tests in r²SCAN, a cell about twice as large moved 35 shifts at 16 charged defects by a mean 0.02 eV (1.5% of their mean size) and at most 0.08, and 12 shifts at 6 neutral ones by a mean 0.04 eV (6%) and at most 0.15, at a deep defect in silicon. A cutoff of 600 eV with harder PAW files for the light elements moved 20 shifts by a mean 0.01 eV (0.7%). Like atoms' core levels in the perfect cells differ by up to 0.04 eV, and mostly by under 0.01, so a shift of under 0.1 eV means little. Searching 61 defects again, with three times the random moves, found a lower state at 7 of their 183 stable charges (4%).", "notes": ["In our tests on a few gas molecules, the frozen core of this PAW file for Al put two Al 2p shifts a mean 0.15 eV (12%) off all-electron ΔSCF's in PySCF."], "lines": [{"line": "Ca 2p", "atom": "Ca1", "which": "the defect's own Ca", "neighbours_in_r²SCAN": "7 O at 2.22 to 2.49 Å", "Bader_charge_in_r²SCAN_e": 1.57, "against": "the line of Ca_Zr(-2) in the same crystal", "shift_eV": {"r²SCAN": 0.16, "HSE06": 0.17, "PBEsol": 0.14}, "agreement_between_methods": "The three methods agree on the sign. They span 0.03 eV, or 19% of their mean size.", "parts_in_r²SCAN_eV": {"initial_state": 0.17, "screening": -0.01}, "alignment_and_images_included_in_r²SCAN_eV": -0.22, "reference_sites_in_r²SCAN": [{"neighbours": "7 O at 2.21 to 2.41 Å", "Bader_charge_e": 1.56}]}, {"line": "Al 2p", "atom": "Al2", "which": "the defect's own Al", "neighbours_in_r²SCAN": "6 O at 1.83 to 2.12 Å", "Bader_charge_in_r²SCAN_e": 2.52, "against": "the line of Al_Zr(-1) in the same crystal", "shift_eV": {"r²SCAN": -0.59, "HSE06": -0.61, "PBEsol": -0.57}, "agreement_between_methods": "The three methods agree on the sign. They span 0.04 eV, or 7% of their mean size.", "parts_in_r²SCAN_eV": {"initial_state": -0.61, "screening": 0.02}, "alignment_and_images_included_in_r²SCAN_eV": -0.36, "reference_sites_in_r²SCAN": [{"neighbours": "6 O at 1.86 to 2.14 Å", "Bader_charge_e": 2.52}]}, {"line": "O 1s", "atom": "O3", "which": "the O whose bonds the defect changes most, or one of several such, which is on or near a site of its own, 1.8 Å from the nearest part of the defect", "neighbours_in_r²SCAN": "1 Al at 1.83 Å, 1 Zr at 2.02 Å and 1 Ca at 2.33 Å", "Bader_charge_in_r²SCAN_e": -1.44, "against": "the line of O on the same kind of site in the perfect crystal", "shift_eV": {"r²SCAN": -1.22, "HSE06": -1.3, "PBEsol": -1.19}, "shift_from_the_mean_line_of_all_its_sites_eV": {"r²SCAN": -1.45, "HSE06": -1.55, "PBEsol": -1.42}, "agreement_between_methods": "The three methods agree on the sign. They span 0.11 eV, or 9% of their mean size.", "parts_in_r²SCAN_eV": {"initial_state": -1.46, "screening": 0.24}, "alignment_and_images_included_in_r²SCAN_eV": -0.61, "reference_sites_in_r²SCAN": [{"share": 0.5, "neighbours": "4 Zr at 2.15 to 2.27 Å", "Bader_charge_e": -1.36, "shift_from_the_mean_eV": 0.22}, {"is_this_atom's": true, "share": 0.5, "neighbours": "3 Zr at 2.05 to 2.16 Å", "Bader_charge_e": -1.3, "shift_from_the_mean_eV": -0.22}]}], "structure_in_r²SCAN": {"shape": "One Ca lies on a 7-fold site of Zr, with 7 O at 2.22 to 2.49 Å. One Al lies on a 7-fold site of Zr, with 6 O at 1.83 to 2.12 Å. Those two atoms are 3.78 Å apart.", "largest_force_eV_per_Å": 0.03, "triplet_above_the_closed_shell_at_this_structure_and_k_point_eV": 4.12, "nearest_and_most_shifted_atoms": {"columns": "atom, x, y and z (Å from the defect's middle), Bader charge (e), and initial-state shift (eV; Al 2p, Ca 2p, O 1s and Zr 3d) from its own site in the perfect crystal, or for one of the defect's own atoms from its reference", "rows": ["Ca1 -1.339 -1.300 0.290 +1.57 +0.17", "Al2 1.339 1.300 -0.290 +2.52 -0.61", "O3 0.608 -0.081 0.667 -1.44 -1.46", "O4 -0.221 2.310 -0.441 -1.40 -0.70", "O5 0.688 0.543 -1.970 -1.38 -0.62", "O6 2.120 2.442 1.206 -1.43 -0.71", "O7 2.473 2.701 -1.322 -1.41 -0.50", "O8 2.957 0.137 -1.000 -1.43 -0.76", "O9 -0.231 -3.069 -0.464 -1.29 -1.02", "O10 -2.218 0.155 -1.198 -1.35 -0.82", "O11 -0.600 -2.142 2.292 -1.30 -0.92", "O12 -2.651 0.211 1.575 -1.35 -0.66", "O13 -3.109 -2.598 1.381 -1.36 -0.86", "O14 -2.665 -2.555 -1.408 -1.35 -0.81", "O15 2.905 -0.111 1.797 -1.30 -1.29", "Zr16 -1.048 1.598 -2.309 +2.65 -0.55", "Zr17 1.037 -0.919 2.453 +2.63 -0.93"]}, "references": {"Al_Zr(-1)": "One Al lies on a 7-fold site of Zr, with 6 O at 1.86 to 2.14 Å.", "Ca_Zr(-2)": "One Ca lies on a 7-fold site of Zr, with 7 O at 2.21 to 2.41 Å."}, "primitive_cell_Å": ["5.1534 0.0000 -0.0098", "0.0000 5.2249 0.0000", "-0.8617 0.0000 5.2606"], "supercell_matrix": [[-1, -2, -1], [1, -2, 1], [-2, 1, 1]], "nearest_image_Å": 12.5}, "run_times": ["r²SCAN relaxation in VASP, with core levels and a triplet's single point, 3 runs (144 atoms): 763 to 879 s each on 16 vCPUs (AMD EPYC, Intel Xeon).", "r²SCAN relaxation of the perfect cell in VASP, with core levels and Bader charges (144 atoms): 405 s on 16 vCPUs (AMD EPYC).", "r²SCAN single point in VASP, and its Bader charges in critic2, 4 runs (144 atoms): 170 to 431 s each on 16 vCPUs (AMD EPYC).", "r²SCAN single points without a core hole and with each, in VASP, from a semilocal warm-up, 4 runs (144 atoms): 380 to 958 s each on 16 vCPUs (AMD EPYC).", "HSE06 single point without a core hole, in VASP, from a semilocal warm-up, 4 runs (144 atoms): 1,113 to 1,351 s each on 16 vCPUs (AMD EPYC).", "HSE06 single point with a core hole, in VASP, from a semilocal warm-up, 7 runs (144 atoms): 817 to 1,295 s each on 16 vCPUs (AMD EPYC, Intel Xeon).", "PBEsol single points without a core hole and with each, in VASP, from a semilocal warm-up, 4 runs (144 atoms): 235 to 523 s each on 16 vCPUs (AMD EPYC).", "PBEsol single point without a core hole, in VASP, from a semilocal warm-up (144 atoms): 140 s on 16 vCPUs (AMD EPYC)."]}